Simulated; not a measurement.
{"formula": "K4Cu3Br10", "space_group": "I4/mmm", "property": "relaxed structure and formation energy", "method": {"name": "r²SCAN+U+rVV10 (U = 3 eV on Cu)", "program": "dft", "known_error": "On oxides, oxysalts and halides of mono- and divalent Cu in our tests, each left out of the fit of its elements' energies, it missed measured formation enthalpies by 0.02 eV per atom on average. Its competing phases and elements may have used any of our builds. Put on one zero, their energies agreed within 0.13 meV per atom in nine of ten, but about one magnetic run in fifty ended in another state."}, "notes": ["A learned potential took the relaxation's first steps, and DFT finished it. No distortion of lower symmetry was looked for, except any that an order of spins or orbitals brings, so the crystal may be unstable against one.", "The hull is built from a list of measured and predicted phases of these elements, in the same method. Most of those were relaxed by a learned potential and then loosely by DFT, which in a few left the potential's cell as it was.", "The energies of the metals with a U, and of O₂, F₂ and Cl₂, each have a shift that is fitted to measured formation enthalpies.", "The states at the Fermi level are averaged over about 0.1 eV.", "A label such as K1 counts that element's sites, in the structure's order.", "The formation energy is relative to bcc K, Cu's fitted energy and solid Br₂.", "Our list of phases has no other structure of this formula, so none was compared.", "r²SCAN+U+rVV10 can choose the wrong magnetic order, or give one to a crystal that really has none."], "caution": "Some of these results are doubtful; see the notes after them.", "structure": {"cell": {"a": 5.051, "c": 36.461}, "sites": [["K", "4e", 0, 0, 0.3004], ["K", "4e", 0, 0, 0.4315], ["Cu", "2a", 0, 0, 0], ["Cu", "4e", 0, 0, 0.1417], ["Br", "4c", 0, 0.5, 0], ["Br", "4e", 0, 0, 0.0692], ["Br", "4e", 0, 0, 0.2115], ["Br", "8g", 0, 0.5, 0.1374]], "relaxed_in": "r²SCAN+U+rVV10 (U = 3 eV on Cu)", "before_relaxation": {"source": "a calculated one from the Alexandria database", "space_group": "I4/mmm", "cell": {"a": 5.153, "c": 37.17}, "sites": [["K", "4e", 0, 0, 0.3002], ["K", "4e", 0, 0, 0.4318], ["Cu", "2a", 0, 0, 0], ["Cu", "4e", 0, 0, 0.141], ["Br", "4c", 0, 0.5, 0], ["Br", "4e", 0, 0, 0.0686], ["Br", "4e", 0, 0, 0.2101], ["Br", "8g", 0, 0.5, 0.137]]}}, "values": {"formation_energy_eV_per_atom": -1.133, "energy_above_hull_meV_per_atom": 40, "band_gap_eV": 0.0, "states_at_fermi_level_per_eV_per_atom": 0.3, "unenhanced_sommerfeld_coefficient_mJ_per_K2_per_mol_of_atoms": 0.7, "density_g_per_cm3": 4.09, "volume_Å3_per_atom": 27.36, "magnetic_order": "ferromagnetic", "kind_of_order_is_decided_in_this_method": false, "net_moment_μB_per_formula_unit": 0.41, "dimensions_of_bonding": 3, "is_polar": false, "nearest_neighbours_Å": {"Cu–Br": 2.52, "K–Br": 3.24}, "neighbours": {"K1": "9 Br (1 at 3.24, 4 at 3.39 and 4 at 3.60 Å)", "K2": "12 Br (4 at 3.55, 4 at 3.56 and 4 at 3.57 Å) [KBr₁₂ cuboctahedron]", "Cu1": "6 Br (2 at 2.52 and 4 at 2.53 Å) [CuBr₆ octahedron]", "Cu2": "6 Br (4 at 2.53, 1 at 2.54 and 1 at 2.65 Å) [CuBr₆ octahedron, angles 86 to 94°]", "Br1, Br2 and Br4": "2 Cu at 2.52 to 2.65 Å (173 to 180° apart) and 4 K at 3.39 to 3.57 Å", "Br3": "1 Cu at 2.54 Å and 5 K (1 at 3.24 and 4 at 3.60 Å)"}, "lowest_mixture_of_other_formulas": [{"formula": "KCuBr3", "space_group": "P2_1/c", "share_of_atoms": 0.882, "formation_energy_eV_per_atom": -1.066, "structure_is_by_analogy": true}, {"formula": "KBr", "space_group": "Fm-3m", "share_of_atoms": 0.118, "formation_energy_eV_per_atom": -1.979, "structure_is_from": "the Materials Project"}], "energy_above_that_mixture_meV_per_atom": 40}, "notes_on_the_results": {"notes": ["Through its 6 Br, Cu1 shares corners with 6 Cu (Cu–Br–Cu 180°). Through its 6 Br, Cu2 shares corners with 5 Cu (Cu–Br–Cu 173 to 180°). That count leaves out K.", "The relaxed crystal is itself among the listed phases, one from Alexandria.", "The magnetic order is undecided, since the lowest states are too close to rank with confidence.", "Occupations of the d shells' natural orbitals, out of 1 for each spin, with U = 3 eV on Cu: Cu1, majority 1.00 × 3, 0.94, 0.92 and minority 1.00 × 3, 0.90, 0.89; Cu2, majority 1.00 × 3, 0.96, 0.94 and minority 1.00 × 3, 0.90, 0.88.", "Its electrons could fill whole bands, but these overlap the next by at least 1.50 eV.", "The crystal comes out as a metal with its U, which suits insulators: a U favours moments, and an order of charges or orbitals that would open a gap can be missed."]}, "run_times": {"relaxation_and_ground_state": ["The learned potential PET-MAD, first guess at the structure, which DFT may not use (17 atoms): 11 s on 4 vCPUs (Intel Xeon).", "r²SCAN+U+rVV10 single point, 2 runs (17 atoms): 19 s (81 k-points, light settings) and 34 s (25 k-points, spin-polarised) on 4 vCPUs (Intel Xeon).", "r²SCAN+U+rVV10 single point, 11 runs: from 7 s (17 atoms, 100 k-points, spin-polarised, light settings) to 75 s (34 atoms, 100 k-points, spin-polarised, light settings) on 16 vCPUs, summing to 5.0 min.", "r²SCAN+U+rVV10 relaxation (17 atoms, 81 k-points, spin-polarised, 6 steps): 17 s on 16 vCPUs (AMD EPYC).", "r²SCAN+U+rVV10 single point with band energies (17 atoms, 200 k-points, bands at 74 k-points, spin-polarised): 22 s on 16 vCPUs (AMD EPYC).", "Together these used 94 vCPU-minutes."]}}